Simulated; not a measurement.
{"formula": "LaFeO3", "space_group": "R-3c", "property": "electric field gradients and quadrupole couplings", "method": {"name": "r²SCAN+U (U = 2.5 eV on Fe)", "program": "dft", "known_error": "In our tests on 74 crystals, none a known magnet or with a U, 83 quadrupole couplings lay typically 10% from the measured ones, but small ones can be far off, and in four salts with nearly degenerate d orbitals Fe's Mössbauer splittings were mostly 1.6 to 3 times too large."}, "notes": ["The gradients are for atoms at rest. Vzz is the tensor's principal value of largest size. A coupling is the size of eQVzz/h, for the isotope's tabulated quadrupole moment Q (Stone, IAEA, INDC(NDS)-0833, 2021).", "The gradients are those of the magnetic state, whose order, uneven filling of the orbitals or slight distortion can give a site a gradient or an asymmetry that the structure's symmetry forbids. Where it makes a site's atoms differ, the largest is given. An NQR line leaves out the hyperfine field of that order, which would split it.", "The remaining notes are on the crystal's structure and ground state.", "A real form can lie above another if it is made at high pressure or temperature. DFT can also misrank two forms, as r²SCAN puts rutile above anatase, and hcp Co above bcc.", "In our tests on oxides, the gap in r²SCAN with a U missed measured ones by 0.5 eV on average, and was about as often too wide as too narrow.", "r²SCAN+U can choose the wrong magnetic order, or give one to a crystal that really has none."], "values": {"sites": {"La": {"Vzz_1e21_V_per_m2": 10.7, "asymmetry": 0.0, "Vzz_axis": "along c", "isotope": "139La", "quadrupole_coupling_size_MHz": 53.4, "highest_NQR_line_MHz": 11.5}, "Fe": {"Vzz_1e21_V_per_m2": 1.09, "asymmetry": 0.0}, "O": {"Vzz_1e21_V_per_m2": 3.54, "asymmetry": 0.45, "isotope": "17O", "quadrupole_coupling_size_MHz": 2.19, "highest_NQR_line_MHz": 0.633}}}, "structure": {"cell": {"a": 5.596, "c": 13.454}, "sites": [["La", "6a", 0, 0, 0.25], ["Fe", "6b", 0, 0, 0], ["O", "18e", 0.4301, 0, 0.25]], "relaxed_in": "r²SCAN+U (U = 2.5 eV on Fe)", "starting_structure": "a measured one from the Crystallography Open Database"}, "ground_state": {"method": "r²SCAN+U", "program": "dft", "energy_above_hull_meV_per_atom": 6, "magnetic_order": "antiferromagnetic"}, "notes_on_the_results": {"notes": ["The remaining notes are on the crystal's structure and ground state.", "The crystal lies 6 meV per atom above another structure of this formula, a measured one (COD 1561805) in space group Pnma."]}, "run_times": {"this_property": ["r²SCAN+U single point with electric field gradients (10 atoms, 7×7×7 k-mesh, spin-polarised): 23 s on 4 vCPUs (AMD EPYC)."]}}